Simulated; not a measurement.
{"formula": "BaAg2GeSe2S2", "space_group": "C2", "property": "refractive index and optical absorption", "method": {"name": "r²SCAN+rVV10 by independent particles, moved to HSE06's gap, without excitons, local fields, phonons or spin–orbit coupling", "program": "dft", "known_error": "In our tests on 54 crystals with direct gaps over 1.2 eV, it missed the refractive index measured below the gap by 3% on average, while Abbe numbers were about a quarter too high, and absorption near the edge was often only half the measured."}, "notes": ["The onsets share the error of HSE06's gap. In our tests on 80 compounds of Cu or Ag, HSE06 missed the measured gap by 0.35 eV on average, and was usually too narrow.", "Coordinates of k are in the reciprocal axes of the conventional cell.", "The remaining notes are on the crystal's structure and ground state.", "r²SCAN+rVV10 puts Cu's and Ag's filled d levels too high, so such a compound's gap is typically 0.6 to 1.1 eV too narrow, and can close."], "caution": "Some of these results are doubtful; see the notes after them.", "structure": {"cell": {"a": 10.664, "b": 6.895, "c": 7.103, "beta": 130.57}, "sites": [["Ag", "4c", 0.1914, 0, 0.6772], ["Ba", "2a", 0, 0.9782, 0], ["Ge", "2b", 0, 0.5046, 0.5], ["Se", "4c", 0.1553, 0.3035, 0.8532], ["S", "4c", 0.1634, 0.6864, 0.4805]], "relaxed_in": "r²SCAN+rVV10", "starting_structure": "a calculated one from the Open Quantum Materials Database"}, "values": {"refractive_index_at_long_wavelengths": 2.54, "electronic_permittivity": 6.44, "refractive_index_at_589_nm": 2.74, "refractive_index_at_589_nm_by_polarisation": {"nearly perpendicular to the bc plane": 2.59, "at 10° from c": 2.81, "along b": 2.82}, "birefringence_at_long_wavelengths": 0.169, "birefringence_at_589_nm": 0.232, "abbe_number": null, "onset_of_direct_absorption_at_1_per_μm_eV": 2.56, "onset_above_band_gap_eV": 1.26, "onset_of_direct_absorption_at_10_per_μm_eV": 3.19, "direct_absorption_at_589_nm_per_μm": 0.32, "efficiency_of_an_ideal_solar_cell_0.5_μm_thick_by_direct_absorption_percent": 9.7}, "ground_state": {"method": "r²SCAN+rVV10", "program": "dft", "energy_above_hull_meV_per_atom": 4, "magnetic_order": "none"}, "notes_on_the_results": {"notes": ["Every transition is moved up by 0.59 eV, which makes the least direct gap 1.34 eV, as in HSE06. The band gap in HSE06 is 1.30 eV, and without phonons nothing is absorbed between the two.", "The transition across r²SCAN+rVV10's least direct gap, at the zone-boundary point k = (1, 0, 0), is weak: its Kane energy 2|p|²/m is 0.06 eV, as a mean over polarisations. The first transition at that point whose mean Kane energy is 1 eV or more lies 1.97 eV higher.", "Direct absorption that is under 1 per μm, but can still matter in a thick piece, begins at the least direct gap of 1.34 eV.", "Some polarisation reaches 1 per μm at 2.35 eV, and at 2.73 eV all of them do, a spread of 0.38 eV. The first polarisation lies along b and the last nearly perpendicular to the bc plane, 90° apart.", "Up to 8 eV, the mean ε₂, smoothed, has peaks of 7.8 at 4.7 eV and 8.6 at 6.4 eV.", "Light of 589 nm lies above the direct gap, so the index there is the real part of a complex one, which we haven't tested and which can change fast with the wavelength. The mean index rises by 0.2023 from 656 to 486 nm, for an Abbe number of 8.6, which doesn't count, since the crystal absorbs at or near those wavelengths.", "Sunlight (AM1.5G) offers 35.9 mA/cm² above the band gap of 1.30 eV, of which a film 500 nm thick on a mirror, with no reflection at its front, absorbs 10.9. With only the radiative loss of a perfect absorber with that gap, a film's efficiency would be 9.7%."]}, "run_times": {"this_property": ["HSE06 single point with band energies (8 atoms, 100 k-points, bands at 3 k-points): 42 s on 16 vCPUs (AMD EPYC).", "r²SCAN+rVV10 single point with independent-particle optics, 2 runs (8 atoms, 180 k-points): 49 s (1 k-point for the optics, 18 empty bands) and 9.9 min (42 empty bands) on 4 vCPUs (AMD EPYC).", "Together these used 54 vCPU-minutes."]}}